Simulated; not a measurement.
{"material": "YCu₂ on ZnO(0001)", "family": "contacts to zinc oxide and gallium oxide", "design": {"semiconductor": "ZnO", "face": "(0001)", "contact": "YCu2"}, "name": "YCu₂ on ZnO(0001)", "semiconductor": "ZnO", "semiconductor_face": "(0001)", "contact": "YCu2", "contact_structure": "relaxed from COD 2310298", "contact_space_group": "Imma", "spin": "none, so any magnetic order is left out", "terminating_element": null, "segregated_element": null, "method": "Periodic cells of alternating semiconductor and contact, each with two interfaces and its own orientation of the contact, which takes the strain. The learned potential PET-MAD chose each cell's endings and arrangement. Our DFT code then relaxed all but the semiconductor's middle in r²SCAN (PAW, 480 eV). A barrier joins r²SCAN's Fermi level to the bulk's HSE06 band edges through the electrostatic potential in that middle, with spin–orbit coupling in the valence edge. It is the named face's, and the interface energy is the mean of that face's and the opposite one's. The interface energy is against the bulk semiconductor and the strained contact, whose strain energy is the learned potential's, at the chemical potentials given, which are in the middle of any range that is left free, and against the pure element for any added atoms. That with no reservoir has each cell at the potentials that favour it least, of those that the two crystals allow. A relaxation has settled once its forces are under 0.12 eV/Å and the next step promises under 0.03 eV, or once they are under 0.35 eV/Å and two steps have gained under 0.03 eV.", "check_against_measurements": {"summary": "This method failed its comparison with measurements on such contacts. Against published electron barriers of 28 contacts on ZnO and β-Ga₂O₃, it was 0.57 eV off (root mean square), and 0.28 eV too low on average. The difference between two contacts was 0.75 eV off, which is worse than the 0.25 eV of predicting none, as it makes barriers vary with the metal far more than measured ones do. Compounds and interface energies are unchecked. That comparison came before the search was made to favour stoichiometric faces, and a rerun of most of its cases was still worse than predicting none. The calculated gaps of ZnO and β-Ga₂O₃ are only 2.50 and 4.19 eV, against a measured 3.35 (as quoted in Allen's thesis, University of Canterbury, 2008) and 4.88 (as quoted by Mock et al., Physical Review B 96, 245205, 2017), so hole barriers are probably too low. So these values are this method's, and aren't known to be a real contact's.", "properties": {}}, "notes": ["on this polar face the barrier is rough, as the potential's slope in the semiconductor's middle is followed in a straight line to the face", "every interface is clean and at 0 K; the search lets the outer 3 to 4 Å of each crystal mix, which for a reactive metal can take up most or all of the contact, as that may be only 11 Å thick", "the search is short and can miss the lowest arrangement, and the barriers have no image lowering or band bending", "the k-mesh is shifted to leave out the zone's centre, so states at a band's very edge aren't sampled; a negative barrier means that the Fermi level lies in the band, and its size is rough", "VASP supplied the band edges' small steps from the k-mesh to the true extrema, and the spin–orbit shift", "in choosing the cells, any more or less O than a stoichiometric face has was priced at whichever end of the semiconductor's range of chemical potentials favours it least", "the search could add or remove outer atoms, so the element that meets the contact needn't be the one that usually ends this face"], "caution": "Some of these results are doubtful; see the notes after them.", "electron_barrier_eV": -1.06, "hole_barrier_eV": 3.56, "hse06_band_gap_eV": 2.5, "interface_energy_J_per_m2": -4.29, "interface_energy_with_no_reservoir_J_per_m2": -2.28, "values_are": "means over the cells", "cells_without_a_result": 0, "barrier_standard_error_eV": 0.19, "barrier_standard_error_is": "from the 0.27 eV by which such a contact's cells usually scatter", "chemical_potentials_against_the_elements_eV": {"Zn": -1.64, "O": -1.64, "Y": -0.39, "Cu": -0.19}, "cells": [{"contact_face": "(121)", "contact_strains_percent": [6.7, 0.8], "area_angstrom2": 45.4, "formula": "Cu20O46Y15Zn40", "electron_barrier_eV": -0.99, "hole_barrier_eV": 3.49, "interface_energy_J_per_m2": -4.57, "rough_electron_barrier_at_the_opposite_face_eV": -0.06, "depth_of_the_deepest_atom_whose_bonding_differs_from_the_bulks_angstrom": 5.4, "k_mesh": [6, 4, 1], "largest_force_eV_per_angstrom": 0.111, "relaxation_settled": true, "thickest_mixed_layer_angstrom": 3.2, "contact_atoms": 35, "contact_atoms_over_3.6_angstrom_from_the_semiconductors": 16, "structure_from_the_learned_potential": {"lattice_angstrom": [[0.0, 5.61, 0.0], [-8.097, -2.805, 0.0], [-1.773, -2.965, 36.989]], "species": ["Cu", "Cu", "Cu", "Y", "Y", "Cu", "O", "O", "Cu", "O", "Y", "Y", "Zn", "Y", "O", "O", "O", "Zn", "Zn", "Zn", "Zn", "O", "O", "O", "O", "O", "Zn", "Zn", "Zn", "Zn", "Zn", "O", "O", "O", "O", "O", "Zn", "Zn", "Zn", "Zn", "Zn", "O", "O", "O", "O", "O", "Zn", "Zn", "Zn", "Zn", "Zn", "O", "O", "O", "O", "O", "Zn", "Zn", "Zn", "Zn", "Zn", "O", "O", "O", "O", "O", "Zn", "Zn", "Zn", "Zn", "Zn", "O", "O", "O", "O", "O", "Zn", "Zn", "Zn", "Zn", "Zn", "Zn", "Zn", "Zn", "Zn", "O", "O", "O", "O", "Zn", "Y", "O", "Y", "O", "O", "O", "Y", "O", "Y", "O", "Y", "Cu", "Cu", "Cu", "Y", "Cu", "Cu", "Cu", "Cu", "Cu", "Cu", "Y", "Y", "Cu", "Cu", "Cu", "Cu", "Y", "Y", "Cu", "Cu"], "cartesian_positions_angstrom": [[-3.11, 3.46, -15.984], [-7.018, 1.741, -15.524], [-5.426, 3.521, -15.235], [-8.311, -1.052, -14.857], [-3.975, 0.493, -14.927], [-9.375, 1.754, -14.736], [-2.16, 1.323, -14.05], [-7.62, -0.537, -12.856], [-5.67, -1.222, -12.997], [-4.689, 1.42, -13.01], [-3.054, 2.859, -12.785], [-6.878, 1.512, -12.557], [-3.886, -0.006, -11.79], [-8.09, -1.003, -10.6], [-1.903, 2.87, -10.892], [-8.13, 2.47, -10.984], [-6.286, 0.282, -10.636], [-5.047, -1.331, -10.052], [-1.894, 4.785, -10.3], [-6.028, 2.04, -9.856], [-3.293, 1.658, -9.976], [-8.111, -0.952, -8.331], [-4.86, -0.944, -8.122], [-1.646, 4.685, -8.313], [-6.472, 1.878, -7.984], [-3.216, 1.875, -8.06], [-6.523, -0.037, -7.519], [-4.826, 2.822, -7.386], [-0.058, 0.01, -7.554], [-3.227, -0.033, -7.491], [-1.567, 2.842, -7.562], [-6.49, -0.017, -5.554], [-3.229, -0.008, -5.538], [-4.856, 2.812, -5.455], [-0.024, 0.005, -5.582], [-1.606, 2.815, -5.593], [-0.01, 1.86, -4.904], [-4.866, -0.912, -4.89], [-6.507, 1.861, -4.916], [-1.615, 4.664, -4.9], [-3.208, 1.869, -4.905], [0.0, 1.87, -2.929], [-4.858, -0.935, -2.929], [-6.478, 1.87, -2.929], [-1.619, 4.675, -2.929], [-3.239, 1.87, -2.929], [-6.478, 0.0, -2.296], [-3.239, 0.0, -2.296], [-4.858, 2.805, -2.296], [0.0, 0.0, -2.296], [-1.619, 2.805, -2.296], [-6.478, 0.0, -0.316], [-3.239, 0.0, -0.316], [-4.858, 2.805, -0.316], [0.0, 0.0, -0.316], [-1.619, 2.805, -0.316], [0.0, 1.87, 0.316], [-4.858, -0.935, 0.316], [-6.478, 1.87, 0.316], [-1.619, 4.675, 0.316], [-3.239, 1.87, 0.316], [0.0, 1.87, 2.296], [-4.858, -0.935, 2.296], [-6.478, 1.87, 2.296], [-1.619, 4.675, 2.296], [-3.239, 1.87, 2.296], [-6.478, 0.0, 2.929], [-3.239, 0.0, 2.929], [-4.858, 2.805, 2.929], [0.0, 0.0, 2.929], [-1.619, 2.805, 2.929], [-6.443, 0.001, 4.908], [-3.284, 0.0, 5.01], [-4.856, 2.784, 4.981], [0.031, -0.002, 4.985], [-1.679, 2.822, 4.928], [0.006, 1.991, 5.425], [-4.903, -0.98, 5.594], [-6.419, 1.807, 5.587], [-1.645, 4.689, 5.452], [-3.267, 1.861, 5.564], [0.035, 0.401, 7.234], [-1.326, 2.523, 7.67], [-6.602, -0.304, 8.313], [-3.169, -0.119, 7.882], [-4.876, -0.988, 7.633], [-1.448, 4.6, 7.642], [-6.661, 1.776, 7.66], [-3.2, 1.855, 8.001], [-5.05, 2.756, 8.309], [-8.14, 1.803, 9.659], [-5.138, 2.571, 10.235], [-3.061, 1.966, 10.456], [-1.452, 0.567, 10.364], [-6.744, 0.174, 10.299], [-1.465, 3.362, 10.812], [-8.001, -0.996, 11.613], [-7.728, 2.449, 11.77], [-5.797, 1.549, 12.053], [-3.671, 0.675, 12.207], [-1.857, 4.927, 12.356], [-6.096, -1.099, 13.834], [-3.92, 3.388, 14.004], [-7.641, 0.624, 14.467], [-3.944, 0.568, 14.616], [-0.197, 0.709, 14.735], [-1.728, 2.345, 14.071], [-6.007, 2.442, 14.921], [-1.726, 4.372, 15.231], [-6.553, -0.772, 16.24], [-2.362, 0.323, 16.928], [-3.959, 3.357, 16.933], [-7.634, 2.105, 17.119], [-0.962, 2.334, 16.733], [-4.824, 0.542, 17.534], [-1.702, 4.043, 18.755], [-5.57, 2.206, 19.261], [-7.018, -0.59, 19.161], [-2.604, 1.32, 19.453], [-4.069, -1.371, 19.601], [-7.992, -3.25, 20.086]]}, "structure_relaxed_in_r2scan": {"lattice_angstrom": [[0.0, 5.61, 0.0], [-8.097, -2.805, 0.0], [-1.26, -2.772, 36.929]], "species": ["Cu", "Cu", "Cu", "Y", "Y", "Cu", "O", "O", "Cu", "O", "Y", "Y", "Zn", "Y", "O", "O", "O", "Zn", "Zn", "Zn", "Zn", "O", "O", "O", "O", "O", "Zn", "Zn", "Zn", "Zn", "Zn", "O", "O", "O", "O", "O", "Zn", "Zn", "Zn", "Zn", "Zn", "O", "O", "O", "O", "O", "Zn", "Zn", "Zn", "Zn", "Zn", "O", "O", "O", "O", "O", "Zn", "Zn", "Zn", "Zn", "Zn", "O", "O", "O", "O", "O", "Zn", "Zn", "Zn", "Zn", "Zn", "O", "O", "O", "O", "O", "Zn", "Zn", "Zn", "Zn", "Zn", "Zn", "Zn", "Zn", "Zn", "O", "O", "O", "O", "Zn", "Y", "O", "Y", "O", "O", "O", "Y", "O", "Y", "O", "Y", "Cu", "Cu", "Cu", "Y", "Cu", "Cu", "Cu", "Cu", "Cu", "Cu", "Y", "Y", "Cu", "Cu", "Cu", "Cu", "Y", "Y", "Cu", "Cu"], "cartesian_positions_angstrom": [[-3.058, 3.194, -15.871], [-7.073, 1.771, -15.676], [-5.384, 3.411, -15.143], [-8.35, -1.086, -14.707], [-3.949, 0.375, -14.837], [-9.382, 1.762, -14.975], [-2.152, 1.151, -13.807], [-7.622, -0.477, -12.771], [-5.661, -1.243, -12.937], [-4.73, 1.305, -12.95], [-3.135, 2.835, -12.766], [-6.892, 1.559, -12.616], [-3.861, 0.069, -11.676], [-8.122, -0.943, -10.596], [-1.939, 2.932, -10.867], [-8.064, 2.507, -10.942], [-6.27, 0.243, -10.586], [-5.044, -1.381, -10.147], [-1.841, 4.822, -10.282], [-6.035, 1.998, -9.843], [-3.371, 1.8, -9.94], [-8.111, -0.924, -8.307], [-4.851, -0.955, -8.182], [-1.644, 4.715, -8.29], [-6.485, 1.89, -7.963], [-3.209, 1.898, -8.025], [-6.491, -0.036, -7.546], [-4.837, 2.842, -7.387], [-0.055, 0.04, -7.546], [-3.249, -0.019, -7.512], [-1.56, 2.87, -7.544], [-6.485, -0.01, -5.566], [-3.238, -0.0, -5.547], [-4.852, 2.812, -5.453], [-0.023, 0.016, -5.57], [-1.598, 2.826, -5.574], [0.001, 1.873, -4.898], [-4.864, -0.908, -4.886], [-6.504, 1.865, -4.916], [-1.621, 4.682, -4.895], [-3.206, 1.873, -4.904], [0.0, 1.87, -2.929], [-4.858, -0.935, -2.929], [-6.478, 1.87, -2.929], [-1.619, 4.675, -2.929], [-3.239, 1.87, -2.929], [-6.478, 0.0, -2.296], [-3.239, 0.0, -2.296], [-4.858, 2.805, -2.296], [0.0, 0.0, -2.296], [-1.619, 2.805, -2.296], [-6.478, 0.0, -0.316], [-3.239, 0.0, -0.316], [-4.858, 2.805, -0.316], [0.0, 0.0, -0.316], [-1.619, 2.805, -0.316], [0.0, 1.87, 0.316], [-4.858, -0.935, 0.316], [-6.478, 1.87, 0.316], [-1.619, 4.675, 0.316], [-3.239, 1.87, 0.316], [0.0, 1.87, 2.296], [-4.858, -0.935, 2.296], [-6.478, 1.87, 2.296], [-1.619, 4.675, 2.296], [-3.239, 1.87, 2.296], [-6.478, 0.0, 2.929], [-3.239, 0.0, 2.929], [-4.858, 2.805, 2.929], [0.0, 0.0, 2.929], [-1.619, 2.805, 2.929], [-6.534, -0.017, 4.932], [-3.304, -0.058, 4.968], [-4.997, 2.786, 4.989], [-0.068, -0.067, 4.865], [-1.76, 2.776, 4.92], [-0.044, 1.797, 5.446], [-4.951, -0.943, 5.65], [-6.625, 1.807, 5.651], [-1.647, 4.676, 5.562], [-3.406, 1.81, 5.399], [0.553, 1.34, 7.827], [-1.516, 2.384, 7.282], [-6.016, -0.925, 9.535], [-3.104, -0.294, 8.114], [-4.819, -0.995, 7.654], [-1.55, 4.302, 7.55], [-6.82, 2.174, 7.603], [-3.324, 1.737, 7.81], [-5.027, 2.686, 8.031], [-8.206, 1.709, 9.36], [-4.93, 3.078, 10.192], [-3.018, 1.993, 10.143], [-2.189, -0.004, 9.877], [-6.615, 0.552, 10.705], [-1.382, 3.173, 10.88], [-7.916, -0.666, 12.053], [-7.984, 2.858, 11.454], [-5.825, 2.125, 12.011], [-3.647, 1.09, 12.075], [-2.014, 4.995, 11.988], [-5.782, -1.036, 13.852], [-3.526, 3.668, 14.213], [-7.204, 0.873, 14.596], [-3.806, 0.849, 14.32], [0.278, 0.861, 14.878], [-1.412, 2.466, 14.66], [-5.563, 2.7, 15.268], [-1.388, 4.783, 14.839], [-6.1, -0.595, 16.278], [-2.054, 0.825, 16.463], [-3.264, 3.701, 17.093], [-7.413, 2.213, 17.298], [-0.332, 2.352, 17.052], [-4.504, 1.034, 17.171], [-0.977, 3.625, 19.276], [-5.083, 2.192, 19.303], [-6.244, -0.546, 19.174], [-2.164, 0.997, 19.262], [-3.358, -1.76, 19.91], [-7.449, -3.146, 20.191]]}}, {"contact_face": "(010)", "contact_strains_percent": [2.6, 0.4], "area_angstrom2": 63.6, "formula": "Cu32O63Y22Zn55", "electron_barrier_eV": -1.13, "hole_barrier_eV": 3.63, "interface_energy_J_per_m2": -4.01, "rough_electron_barrier_at_the_opposite_face_eV": -0.1, "depth_of_the_deepest_atom_whose_bonding_differs_from_the_bulks_angstrom": 5.7, "k_mesh": [4, 4, 1], "largest_force_eV_per_angstrom": 0.054, "relaxation_settled": true, "thickest_mixed_layer_angstrom": 3.2, "contact_atoms": 54, "contact_atoms_over_3.6_angstrom_from_the_semiconductors": 26, "structure_from_the_learned_potential": {"lattice_angstrom": [[-1.619, 8.415, 0.0], [-6.478, -5.61, 0.0], [2.137, 3.953, 37.927]], "species": ["Cu", "Cu", "Cu", "Cu", "Cu", "Cu", "Cu", "Cu", "Zn", "Zn", "Y", "Y", "Zn", "Y", "O", "O", "O", "O", "O", "O", "O", "Zn", "Zn", "Zn", "Y", "O", "O", "O", "O", "O", "O", "O", "Zn", "Zn", "Zn", "Zn", "Zn", "Zn", "Zn", "O", "O", "O", "O", "O", "O", "O", "Zn", "Zn", "Zn", "Zn", "Zn", "Zn", "Zn", "O", "O", "O", "O", "O", "O", "O", "Zn", "Zn", "Zn", "Zn", "Zn", "Zn", "Zn", "O", "O", "O", "O", "O", "O", "O", "Zn", "Zn", "Zn", "Zn", "Zn", "Zn", "Zn", "O", "O", "O", "O", "O", "O", "O", "Zn", "Zn", "Zn", "Zn", "Zn", "Zn", "Zn", "O", "O", "O", "O", "O", "O", "O", "Zn", "Zn", "Zn", "Zn", "Zn", "Zn", "Zn", "Zn", "Zn", "Zn", "O", "O", "Zn", "O", "O", "O", "Zn", "O", "Zn", "Zn", "Y", "O", "Y", "O", "O", "O", "O", "O", "O", "Y", "Y", "Y", "Y", "O", "Cu", "Cu", "Cu", "Cu", "Cu", "Cu", "Cu", "Cu", "Y", "Y", "Y", "Y", "Cu", "Cu", "Cu", "Cu", "Cu", "Cu", "Cu", "Cu", "Y", "Y", "Y", "Y", "Cu", "Cu", "Cu", "Cu", "Cu", "Cu", "Cu", "Cu", "Y", "Y", "Y", "Y"], "cartesian_positions_angstrom": [[-1.633, 6.887, -14.455], [-7.417, 3.633, -14.475], [-0.841, 2.718, -14.247], [-6.453, -0.617, -14.333], [-5.085, 4.04, -13.995], [-4.063, -0.228, -13.738], [-4.049, 6.286, -13.778], [-3.262, 2.324, -13.908], [-1.956, 4.918, -12.921], [-5.041, -2.622, -12.837], [-5.922, 1.45, -12.027], [-1.501, 0.381, -12.124], [-4.173, 4.558, -11.84], [-7.265, -1.844, -10.047], [-3.714, 0.314, -11.464], [-2.499, 5.029, -10.93], [-7.783, 2.485, -11.072], [-5.198, -2.612, -10.806], [-4.887, 3.006, -10.842], [-1.68, 2.072, -10.93], [-6.379, 0.112, -10.452], [-3.427, 1.905, -10.148], [-4.551, -0.847, -10.202], [-1.872, 6.598, -9.895], [-6.578, 3.879, -9.709], [-1.484, -1.087, -8.381], [-5.011, 4.625, -8.16], [-1.571, 4.624, -8.114], [-6.568, 2.051, -8.182], [-3.251, 1.833, -8.193], [-4.802, -0.897, -8.229], [-6.484, -3.647, -8.21], [-1.669, 2.748, -7.398], [-3.318, 5.476, -7.605], [-6.435, 0.145, -7.599], [-3.095, -0.084, -7.616], [-4.848, 2.758, -7.447], [-4.857, -2.679, -7.39], [-0.14, 0.018, -7.428], [-4.857, -2.779, -5.476], [-6.463, 0.028, -5.609], [-3.208, -0.021, -5.64], [-4.849, 2.786, -5.511], [-0.035, 0.013, -5.511], [-1.63, 2.802, -5.485], [-3.248, 5.587, -5.616], [-6.474, -3.731, -4.867], [-1.606, 4.709, -4.917], [-4.853, -0.88, -4.899], [-6.495, 1.871, -4.892], [-1.642, -0.986, -4.892], [-3.242, 1.819, -4.884], [-4.841, 4.666, -4.889], [-6.478, -3.74, -2.929], [-1.619, 4.675, -2.929], [-4.858, -0.935, -2.929], [-6.478, 1.87, -2.929], [-1.619, -0.935, -2.929], [-3.239, 1.87, -2.929], [-4.858, 4.675, -2.929], [-4.858, -2.805, -2.296], [-6.478, 0.0, -2.296], [-3.239, 0.0, -2.296], [-4.858, 2.805, -2.296], [0.0, 0.0, -2.296], [-1.619, 2.805, -2.296], [-3.239, 5.61, -2.296], [-4.858, -2.805, -0.316], [-6.478, 0.0, -0.316], [-3.239, 0.0, -0.316], [-4.858, 2.805, -0.316], [0.0, 0.0, -0.316], [-1.619, 2.805, -0.316], [-3.239, 5.61, -0.316], [-6.478, -3.74, 0.316], [-1.619, 4.675, 0.316], [-4.858, -0.935, 0.316], [-6.478, 1.87, 0.316], [-1.619, -0.935, 0.316], [-3.239, 1.87, 0.316], [-4.858, 4.675, 0.316], [-6.478, -3.74, 2.296], [-1.619, 4.675, 2.296], [-4.858, -0.935, 2.296], [-6.478, 1.87, 2.296], [-1.619, -0.935, 2.296], [-3.239, 1.87, 2.296], [-4.858, 4.675, 2.296], [-4.858, -2.805, 2.929], [-6.478, 0.0, 2.929], [-3.239, 0.0, 2.929], [-4.858, 2.805, 2.929], [0.0, 0.0, 2.929], [-1.619, 2.805, 2.929], [-3.239, 5.61, 2.929], [-4.827, -2.811, 4.903], [-6.524, -0.067, 4.902], [-3.259, 0.002, 4.95], [-4.853, 2.836, 4.969], [0.002, 0.025, 5.085], [-1.59, 2.862, 4.916], [-3.257, 5.562, 4.989], [-6.467, -3.61, 5.511], [-1.627, 4.673, 5.705], [-4.923, -0.965, 5.524], [-6.412, 1.769, 5.405], [-1.65, -0.993, 5.416], [-3.181, 1.925, 5.421], [-4.896, 4.696, 5.628], [-6.381, -5.514, 7.361], [-3.55, -0.092, 7.436], [-4.797, 2.704, 7.756], [-6.443, 1.741, 7.45], [-3.174, 1.8, 7.435], [-5.353, -1.711, 7.872], [-1.669, -0.851, 7.615], [-1.734, 4.645, 7.671], [-6.402, -3.558, 7.628], [-3.406, 5.507, 8.202], [-5.066, 4.617, 7.772], [-1.657, 2.856, 8.533], [-5.036, -3.842, 9.192], [-7.026, 0.513, 9.282], [-6.239, -1.511, 9.588], [-1.57, -0.209, 9.838], [-2.686, 5.988, 10.017], [-7.489, 2.809, 9.811], [-2.141, 1.839, 10.106], [-4.464, -3.32, 10.953], [-5.605, 0.927, 11.027], [-3.207, -0.776, 11.186], [-5.362, -1.344, 11.586], [-3.971, 5.508, 11.761], [-6.418, 2.964, 11.798], [-3.394, 1.463, 11.841], [-4.298, 3.381, 11.909], [-1.135, -0.392, 13.496], [-7.584, 0.543, 13.545], [-1.884, 3.816, 13.572], [-6.782, -3.678, 13.548], [-4.343, 3.361, 14.151], [-3.555, -0.868, 14.19], [-4.383, -3.176, 14.236], [-5.185, 0.99, 14.298], [-7.122, 2.825, 15.407], [-6.288, -1.401, 15.392], [-3.262, 5.758, 15.411], [-2.465, 1.513, 15.43], [-5.242, 0.986, 16.84], [-4.426, -3.2, 16.816], [-4.392, 3.344, 16.673], [-3.562, -0.862, 16.796], [-6.812, -3.664, 17.484], [-7.625, 0.534, 17.487], [-1.164, -0.398, 17.488], [-1.981, 3.806, 17.451], [-3.898, 5.602, 18.79], [-3.102, 1.428, 18.801], [-6.497, 2.937, 18.796], [-5.696, -1.265, 18.817], [-1.961, 3.817, 20.104], [-1.168, -0.397, 20.128], [-7.606, 0.553, 20.144], [-6.803, -3.666, 20.125], [-3.552, -0.854, 20.828], [-4.386, 3.356, 20.859], [-4.415, -3.19, 20.829], [-5.201, 1.01, 20.884], [-7.083, 2.827, 22.181], [-6.3, -1.366, 22.209], [-3.298, 5.695, 22.18], [-2.492, 1.596, 22.169]]}, "structure_relaxed_in_r2scan": {"lattice_angstrom": [[-1.619, 8.415, 0.0], [-6.478, -5.61, 0.0], [2.121, 3.943, 37.906]], "species": ["Cu", "Cu", "Cu", "Cu", "Cu", "Cu", "Cu", "Cu", "Zn", "Zn", "Y", "Y", "Zn", "Y", "O", "O", "O", "O", "O", "O", "O", "Zn", "Zn", "Zn", "Y", "O", "O", "O", "O", "O", "O", "O", "Zn", "Zn", "Zn", "Zn", "Zn", "Zn", "Zn", "O", "O", "O", "O", "O", "O", "O", "Zn", "Zn", "Zn", "Zn", "Zn", "Zn", "Zn", "O", "O", "O", "O", "O", "O", "O", "Zn", "Zn", "Zn", "Zn", "Zn", "Zn", "Zn", "O", "O", "O", "O", "O", "O", "O", "Zn", "Zn", "Zn", "Zn", "Zn", "Zn", "Zn", "O", "O", "O", "O", "O", "O", "O", "Zn", "Zn", "Zn", "Zn", "Zn", "Zn", "Zn", "O", "O", "O", "O", "O", "O", "O", "Zn", "Zn", "Zn", "Zn", "Zn", "Zn", "Zn", "Zn", "Zn", "Zn", "O", "O", "Zn", "O", "O", "O", "Zn", "O", "Zn", "Zn", "Y", "O", "Y", "O", "O", "O", "O", "O", "O", "Y", "Y", "Y", "Y", "O", "Cu", "Cu", "Cu", "Cu", "Cu", "Cu", "Cu", "Cu", "Y", "Y", "Y", "Y", "Cu", "Cu", "Cu", "Cu", "Cu", "Cu", "Cu", "Cu", "Y", "Y", "Y", "Y", "Cu", "Cu", "Cu", "Cu", "Cu", "Cu", "Cu", "Cu", "Y", "Y", "Y", "Y"], "cartesian_positions_angstrom": [[-1.644, 6.892, -14.437], [-7.421, 3.63, -14.458], [-0.833, 2.72, -14.199], [-6.455, -0.611, -14.322], [-5.087, 4.044, -13.97], [-4.057, -0.209, -13.805], [-4.061, 6.281, -13.739], [-3.263, 2.32, -13.919], [-1.955, 4.858, -12.946], [-5.071, -2.569, -12.846], [-5.907, 1.412, -12.034], [-1.517, 0.367, -12.132], [-4.18, 4.586, -11.83], [-7.273, -1.846, -10.066], [-3.718, 0.32, -11.418], [-2.493, 5.017, -10.942], [-7.779, 2.484, -11.087], [-5.201, -2.608, -10.807], [-4.892, 3.016, -10.863], [-1.658, 2.044, -10.911], [-6.381, 0.119, -10.425], [-3.423, 1.914, -10.16], [-4.551, -0.852, -10.182], [-1.862, 6.596, -9.918], [-6.592, 3.87, -9.735], [-1.476, -1.089, -8.387], [-5.016, 4.62, -8.171], [-1.563, 4.615, -8.115], [-6.572, 2.053, -8.18], [-3.25, 1.839, -8.195], [-4.805, -0.904, -8.213], [-6.475, -3.65, -8.209], [-1.662, 2.742, -7.397], [-3.316, 5.476, -7.627], [-6.435, 0.144, -7.611], [-3.096, -0.08, -7.632], [-4.849, 2.762, -7.453], [-4.857, -2.692, -7.392], [-0.137, 0.016, -7.431], [-4.858, -2.78, -5.473], [-6.465, 0.027, -5.612], [-3.205, -0.02, -5.641], [-4.851, 2.788, -5.509], [-0.035, 0.011, -5.509], [-1.631, 2.802, -5.481], [-3.247, 5.589, -5.622], [-6.475, -3.73, -4.872], [-1.608, 4.71, -4.927], [-4.851, -0.878, -4.908], [-6.494, 1.872, -4.9], [-1.643, -0.984, -4.899], [-3.243, 1.82, -4.89], [-4.839, 4.67, -4.897], [-6.478, -3.74, -2.929], [-1.619, 4.675, -2.929], [-4.858, -0.935, -2.929], [-6.478, 1.87, -2.929], [-1.619, -0.935, -2.929], [-3.239, 1.87, -2.929], [-4.858, 4.675, -2.929], [-4.858, -2.805, -2.296], [-6.478, 0.0, -2.296], [-3.239, 0.0, -2.296], [-4.858, 2.805, -2.296], [0.0, 0.0, -2.296], [-1.619, 2.805, -2.296], [-3.239, 5.61, -2.296], [-4.858, -2.805, -0.316], [-6.478, 0.0, -0.316], [-3.239, 0.0, -0.316], [-4.858, 2.805, -0.316], [0.0, 0.0, -0.316], [-1.619, 2.805, -0.316], [-3.239, 5.61, -0.316], [-6.478, -3.74, 0.316], [-1.619, 4.675, 0.316], [-4.858, -0.935, 0.316], [-6.478, 1.87, 0.316], [-1.619, -0.935, 0.316], [-3.239, 1.87, 0.316], [-4.858, 4.675, 0.316], [-6.478, -3.74, 2.296], [-1.619, 4.675, 2.296], [-4.858, -0.935, 2.296], [-6.478, 1.87, 2.296], [-1.619, -0.935, 2.296], [-3.239, 1.87, 2.296], [-4.858, 4.675, 2.296], [-4.858, -2.805, 2.929], [-6.478, 0.0, 2.929], [-3.239, 0.0, 2.929], [-4.858, 2.805, 2.929], [0.0, 0.0, 2.929], [-1.619, 2.805, 2.929], [-3.239, 5.61, 2.929], [-4.821, -2.806, 4.903], [-6.524, -0.066, 4.894], [-3.254, -0.004, 4.959], [-4.848, 2.83, 4.963], [0.01, 0.036, 5.075], [-1.584, 2.87, 4.912], [-3.266, 5.563, 4.985], [-6.466, -3.612, 5.52], [-1.635, 4.683, 5.713], [-4.917, -0.956, 5.5], [-6.417, 1.773, 5.424], [-1.628, -0.992, 5.452], [-3.168, 1.929, 5.443], [-4.9, 4.689, 5.652], [-6.356, -5.492, 7.39], [-3.569, -0.134, 7.443], [-4.787, 2.689, 7.784], [-6.439, 1.723, 7.459], [-3.171, 1.767, 7.448], [-5.456, -1.645, 7.826], [-1.644, -0.849, 7.622], [-1.708, 4.636, 7.686], [-6.388, -3.525, 7.642], [-3.394, 5.505, 8.2], [-5.056, 4.596, 7.793], [-1.661, 2.838, 8.546], [-5.009, -3.82, 9.194], [-7.046, 0.522, 9.294], [-6.221, -1.496, 9.589], [-1.589, -0.208, 9.844], [-2.701, 5.991, 10.031], [-7.496, 2.817, 9.792], [-2.135, 1.842, 10.132], [-4.502, -3.311, 10.982], [-5.622, 0.937, 11.031], [-3.235, -0.768, 11.178], [-5.374, -1.32, 11.588], [-4.001, 5.525, 11.768], [-6.423, 2.971, 11.79], [-3.408, 1.465, 11.84], [-4.301, 3.39, 11.871], [-1.14, -0.389, 13.47], [-7.567, 0.541, 13.534], [-1.897, 3.822, 13.558], [-6.775, -3.687, 13.535], [-4.351, 3.349, 14.12], [-3.562, -0.872, 14.202], [-4.366, -3.184, 14.243], [-5.173, 1.005, 14.303], [-7.132, 2.829, 15.439], [-6.28, -1.394, 15.41], [-3.26, 5.742, 15.427], [-2.462, 1.517, 15.462], [-5.236, 0.992, 16.821], [-4.427, -3.192, 16.804], [-4.409, 3.336, 16.652], [-3.565, -0.866, 16.786], [-6.817, -3.663, 17.494], [-7.624, 0.531, 17.481], [-1.157, -0.387, 17.506], [-1.981, 3.813, 17.446], [-3.918, 5.604, 18.78], [-3.136, 1.427, 18.804], [-6.465, 2.935, 18.797], [-5.669, -1.269, 18.822], [-1.957, 3.818, 20.089], [-1.169, -0.393, 20.124], [-7.615, 0.543, 20.12], [-6.812, -3.675, 20.114], [-3.559, -0.858, 20.83], [-4.4, 3.346, 20.87], [-4.41, -3.191, 20.819], [-5.194, 1.016, 20.903], [-7.094, 2.81, 22.156], [-6.315, -1.364, 22.18], [-3.304, 5.696, 22.128], [-2.497, 1.591, 22.158]]}}], "notes_on_the_results": {"notes": ["in cells 1 and 2 one or more of the contact's atoms have at least four O neighbours, as in their oxide, which the mixed layer's thickness can miss; the barrier is that of this reacted interface", "in cells 1 and 2 the two interfaces together hold much more O than the semiconductor's formula gives, as the search could add and remove atoms; a real contact with less O to draw on could have another barrier", "at electron barriers under 0.37 eV the Fermi level is inside r²SCAN's own conduction band, whose electrons may hold the barrier up", "in all of its cells the two crystals have mixed, so the interface isn't abrupt: the barrier there is that of the mixed layer found, and not of the contact's own crystal and face, and the interface energy includes the heat of that reaction, as far as this thin cell and short search let it go", "the search could add or remove atoms at the chemical potentials given, as if from a reservoir, and the interface energy includes what that gained; had the two crystals been their only source, with pure elements left over, the same cells would give −2.28 J/m², or less if those elements reacted in turn"]}, "run_times": ["structure search with the learned potential PET-MAD, 3 runs (120 to 172 atoms): 694 to 1,244 s each on 16 vCPUs (AMD EPYC).", "r²SCAN relaxation in our DFT code, 2 runs (121 to 172 atoms): 165 to 472 s each on 16 vCPUs (AMD EPYC).", "r²SCAN single point in our DFT code (121 atoms): 544 s on 16 vCPUs (AMD EPYC).", "r²SCAN single point in our DFT code (172 atoms): 298 s on 16 vCPUs (AMD EPYC)."]}